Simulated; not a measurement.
{"formula": "ZrCuSi", "space_group": "I4/mmm", "property": "orbital make-up of the electronic states", "method": {"name": "r²SCAN, with Löwdin's projections of the states", "program": "our DFT code", "known_error": "In our tests on 61 crystals, our DFT code and VASP agreed within 0.05 eV on a centre and 1 point on a share nine times in ten, but another choice of orbitals often changes a share by 10 to 60% of itself, and typically moves a centre by 0.1 eV, or by 0.3 for an early metal's d and 0.7 for a metal's p."}, "notes": ["Our DFT code projects the states on free atoms' orbitals, made orthogonal by Löwdin's method, and our own script averages over energy, so counts and shares are approximate.", "A shell's centre is the mean energy of the middle 80% of its filled states, over all its element's atoms, and its marks are the means around their 10% and 90% points. Its count includes its share of the bonds, so a formally empty shell has one too.", "Energies are from the Fermi level, and states are counted down to −12 eV, or −17 for Zr 4d and Si 3p. A shell may have gaps between its marks, so its centre is a mean and needn't be a level. Weight in a distant band can pull a mark far out, and the centre too.", "Densities of states are of both spins, and are converged to about 5%, except beside narrow peaks and in dips. Those at the Fermi level are averaged over about 0.1 eV, so beside a steep edge they take in its tail.", "The rest of the states lies in shells that aren't named, such as most elements' outer s, or in no orbital, as between the atoms. Most metals' empty p shells aren't projected on, so their neighbours' counts and shares take in part of that weight."], "caution": "The crystal's structure or ground state is in some doubt; see the notes after the results.", "structure": {"cell": {"a": 3.748, "c": 13.313}, "sites": [["Zr", "4e", 0, 0, 0.1704], ["Cu", "4c", 0, 0.5, 0], ["Si", "4e", 0, 0, 0.3794]], "relaxed_in": "r²SCAN", "starting_structure": "a calculated one from the Alexandria database"}, "values": {"filled_shells": {"Zr 4d": {"electrons_per_atom": 3.3, "centre_eV": -2.05, "lower_mark_eV": -5.9, "upper_mark_eV": -0.4}, "Cu 3d": {"electrons_per_atom": 9.7, "centre_eV": -3.55, "lower_mark_eV": -4.7, "upper_mark_eV": -2.2}, "Si 3p": {"electrons_per_atom": 3.1, "centre_eV": -3.22, "lower_mark_eV": -5.9, "upper_mark_eV": -1.1}}, "states_at_the_fermi_level_per_eV_per_atom": 0.31, "mean_states_per_eV_per_atom_in_ranges_from_the_fermi_level": {"−1.5 to 0 eV": 0.64, "−0.3 to 0 eV": 0.42, "0 to 0.3 eV": 0.29, "0 to 1.5 eV": 0.26}, "shares_at_the_fermi_level_percent": {"Zr 4d": 62, "Si 3p": 14, "Cu 3d": 11, "the rest": 13}, "states_at_the_fermi_level_per_eV_per_atom_of_its_element": {"Zr 4d": 0.59, "Cu 3d": 0.1, "Si 3p": 0.13}}, "ground_state": {"method": "r²SCAN", "program": "our DFT code", "energy_above_hull_meV_per_atom": 5, "magnetic_order": "none"}, "notes_on_the_results": {"notes": ["Within 1.5 eV of the Fermi level the density of states, per eV and atom and averaged over about 0.1 eV, is highest (1.42) at the lower end of that range. Within 1.5 eV of the Fermi level it is lowest (0.19) at +1.00 eV.", "The remaining notes are on the crystal's structure and ground state.", "The crystal lies 5 meV per atom above another structure of this formula, one from the Materials Project in space group Pnma."]}, "run_times": {"this_property": ["Our DFT code, r²SCAN single point with density of states (6 atoms, 10×10×10 k-mesh, 18×18×18 k-mesh for the density of states): 13 s on 16 vCPUs (AMD EPYC)."]}}